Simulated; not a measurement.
{"formula": "PbCeBr6", "space_group": "R-3", "property": "refractive index and optical absorption", "method": {"name": "r²SCAN+rVV10 by independent particles, moved to HSE06's gap, without excitons, local fields, phonons or spin–orbit coupling", "program": "dft", "known_error": "In our tests on 54 crystals with direct gaps over 1.2 eV, it missed the refractive index measured below the gap by 3% on average, while Abbe numbers were about a quarter too high, and absorption near the edge was often only half the measured."}, "notes": ["If p, d or f levels of Pb form a band edge, spin–orbit coupling mixes them, which can brighten a weak or forbidden transition, though not one that parity forbids. r²SCAN+rVV10 misplaces the f levels of Ce, so the transitions from or to them are unreliable.", "The onsets share the error of HSE06's gap. In our three tests on gaps that end in an empty f level, HSE06 without spin–orbit coupling lay 0 to 1.1 eV above the measured optical gap.", "In our tests on five halides of Tl or Pb, HSE06's gap with the coupling was 0.4 to 1.0 eV narrower than the measured one.", "Coordinates of k are in the reciprocal axes of the conventional cell.", "The remaining notes are on the crystal's structure and ground state.", "r²SCAN leaves the 4f electron of trivalent Ce at the Fermi level, which can make an insulator a metal. A partly filled 4f shell has several states in r²SCAN, and a calculation can end in one that is up to 0.1 eV per atom above the lowest.", "With spin–orbit coupling a gap in r²SCAN+rVV10 is usually too narrow, so it needn't be nearer the real one than the gap without."], "caution": "Some of these results are doubtful; see the notes after them.", "values": {"refractive_index_at_long_wavelengths": 2.2, "electronic_permittivity": 4.82, "refractive_index_at_589_nm": 2.59, "refractive_index_at_589_nm_by_polarisation": {"across c": 2.56, "along c": 2.65}, "birefringence_at_long_wavelengths": 0.006, "birefringence_at_589_nm": 0.093, "abbe_number": null, "onset_of_direct_absorption_at_1_per_μm_eV": 2.2, "onset_above_band_gap_eV": 0.21, "onset_of_direct_absorption_at_10_per_μm_eV": 2.33, "direct_absorption_at_589_nm_per_μm": 0.042, "efficiency_of_an_ideal_solar_cell_0.5_μm_thick_by_direct_absorption_percent": 16.7}, "structure": {"cell": {"a": 6.993, "c": 19.54}, "sites": [["Pb", "3a", 0, 0, 0], ["Ce", "3b", 0, 0, 0.5], ["Br", "18f", 0.0277, 0.3407, 0.4189]], "relaxed_in": "r²SCAN+rVV10", "starting_structure": "a calculated one from the Alexandria database"}, "ground_state": {"method": "r²SCAN+rVV10", "program": "dft", "energy_above_hull_meV_per_atom": 27, "magnetic_order": "none"}, "notes_on_the_results": {"notes": ["Every transition is moved up by 1.02 eV, which makes the least direct gap 2.10 eV, as in HSE06. The band gap in HSE06 is 1.99 eV, and without phonons nothing is absorbed between the two.", "The transition across r²SCAN+rVV10's least direct gap, at a point near k = (0.17, 0.04, 0), is forbidden or nearly so: its Kane energy 2|p|²/m is under 0.01 eV. No transition at that point up to 3.0 eV higher has a mean Kane energy of 1 eV.", "The polarisations' onsets lie close together: their spread, from where one reaches 1 per μm to where all do, is 0.06 eV.", "Up to 9 eV, the mean ε₂, smoothed by 0.1 eV, has peaks of 3.4 at 2.5 eV, 3.1 at 3.0 eV and 6.6 at 6.2 eV.", "Light of 589 nm lies above the direct gap, so the index there is the real part of a complex one, which we haven't tested and which can change fast with the wavelength. The mean index doesn't rise from 656 nm to 486, where it is 2.43 and 2.28, so it has no Abbe number.", "Sunlight (AM1.5G) offers 14.8 mA/cm² above the band gap of 1.99 eV, of which a film 500 nm thick on a mirror, with no reflection at its front, absorbs 10.8 by direct transitions. With only the radiative loss of a perfect absorber with that gap, a film's efficiency would be 16.7%.", "Spin–orbit coupling, which is left out, narrows the least direct gap by 0.18 eV, and may move the onsets by as much. The absorption at 589 nm could then be much stronger.", "The remaining notes are on the crystal's structure and ground state.", "Spin–orbit coupling narrows the gap in r²SCAN+rVV10 little, if at all. In our tests on such compounds of Pb, Bi or Po, that gap was typically 20 to 30% narrower than HSE06's, which may itself be too wide.", "Its Ce comes out tetravalent, with no moment, which is doubtful in a compound without N, O, F or Cl: in our tests Ce was trivalent in all 30 such compounds that had a gap and a measured structure, though most of their formulas ask for that. So the real crystal, if it exists, may have moments on Ce, and then a narrower gap or none, whatever the method's usual error."]}, "run_times": {"this_property": ["HSE06 single point with band energies (8 atoms, 4×4×4 k-mesh, bands at 1 k-point): 45 s on 16 vCPUs (AMD EPYC).", "r²SCAN+rVV10 single point with independent-particle optics (8 atoms, 4×4×4 k-mesh, 94 bands, k·p interpolation between the k-points): 35 s on 4 vCPUs (Intel Xeon).", "r²SCAN+rVV10 single point with independent-particle optics (8 atoms, 4×4×4 k-mesh, 1 k-point for the optics, 26 empty bands): 41 s on 4 vCPUs (Intel Xeon).", "Together these used 17 vCPU-minutes."]}}